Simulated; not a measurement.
{"formula": "Ca5(HAsO4)2(AsO4)2·4H2O", "space_group": "C2/c", "property": "relaxed structure and formation energy", "method": {"name": "r²SCAN", "program": "dft", "known_error": "On oxides and halides in our tests, it missed measured formation enthalpies by 0.07 eV per atom and volumes by 1% on average. Its competing phases and elements may have used any of our builds. Put on one zero, their energies agreed within 0.13 meV per atom in nine of ten, but about one magnetic run in fifty ended in another state."}, "notes": ["The hull is built from a list of measured and predicted phases of these elements, in the same method. Most of those were relaxed by a learned potential and then loosely by DFT, which in a few left the potential's cell as it was.", "The formation energy leaves out zero-point energy, which matters with so much hydrogen.", "A label such as Ca1 counts that element's sites, in the structure's order.", "Our list of phases has no other structure of this formula, so none was compared.", "The gap in r²SCAN is typically 20 to 30% too narrow, by our tests."], "values": {"formation_energy_eV_per_atom": -1.882, "energy_above_hull_meV_per_atom": 0, "cohesive_energy_eV_per_atom": 4.5, "band_gap_eV": 4.8, "gap_is_direct": false, "least_direct_gap_eV": 4.83, "density_g_per_cm3": 2.99, "volume_Å3_per_atom": 11.82, "magnetic_order": "none", "dimensions_of_bonding": 3, "is_polar": false, "nearest_neighbours_Å": {"H–O": 0.97, "As–O": 1.67, "Ca–O": 2.3}, "neighbours": {"Ca1 and Ca3": "6 O at 2.30 to 2.48 Å [CaO₆ octahedron, angles 79 to 106°]", "Ca2": "6 O at 2.32 to 2.48 Å [1 more O at 3.27 Å]", "H1 and H4": "1 O at 0.99 to 1.00 Å, facing 1 O at 1.68 to 1.73 Å (O–H···O 168 to 178°)", "H2": "1 O at 0.97 Å, facing 1 O at 2.02 Å (O–H···O 148°)", "H3 and H5": "1 O at 0.98 Å, facing 1 O at 1.78 to 1.87 Å (O–H···O 161 to 163°)", "As1 and As2": "4 O at 1.67 to 1.74 Å [AsO₄ tetrahedron, angles 106 to 112°]", "O1": "1 H at 1.00 Å and 1 As at 1.74 Å", "O2": "2 H at 0.97 and 0.98 Å (111° apart) and 1 Ca at 2.31 Å", "O3": "1 H at 1.68 Å (bonded to another atom), 1 As at 1.70 Å and 1 Ca at 2.39 Å", "O4, O5, O7, O8 and O9": "1 As at 1.67 to 1.69 Å and 2 Ca at 2.30 to 2.41 Å", "O6": "1 As at 1.69 Å and 1 Ca at 2.36 Å", "O10": "2 H at 0.98 and 0.99 Å (108° apart) and 2 Ca at 2.48 Å (Ca–O–Ca 109°)"}, "shortest_distances_of_other_pairs_Å": {"Ca–Ca": 3.57}, "lowest_mixture_of_other_formulas": [{"formula": "Ca5(AsO4)3(OH)", "space_group": "P6_3", "share_of_atoms": 0.483, "formation_energy_eV_per_atom": -2.474, "structure_is_from": "the Materials Project"}, {"formula": "H2O", "space_group": "Cmc2_1", "share_of_atoms": 0.352, "formation_energy_eV_per_atom": -1.045, "structure_is_from": "the Materials Project"}, {"formula": "CaAs2O6", "space_group": "P-31m", "share_of_atoms": 0.165, "formation_energy_eV_per_atom": -1.935, "structure_is_from": "the Materials Project"}], "energy_above_that_mixture_meV_per_atom": 0}, "measured": ["Measured at an unlisted temperature: a = 18.781 Å, b = 9.820 Å, c = 10.191 Å and β = 97.02° (Bulletin de la Societe Francaise de Mineralogie et de Cristallographie 95, 33, 1972; COD 9009703). The relaxed volume is 1.1% smaller. In the measured cell, the relaxed fractional coordinates put every atom but H within 0.10 Å of its measured place, and every H within 0.37 Å. A measured place of H is often rough, above all where it was found with X-rays, which hardly see H and put it too near the atom that it is bonded to.", "Measured: density 3.04 g/cm³ (sainfeldite).", "Measured: volume 11.96 Å³/atom (diffraction)."], "structure": {"cell": {"a": 18.682, "b": 9.743, "c": 10.197, "beta": 96.46}, "sites": [["Ca", "4e", 0, 0.1057, 0.25], ["Ca", "8f", 0.1748, 0.0317, 0.8607], ["Ca", "8f", 0.1819, 0.4177, 0.8154], ["H", "8f", 0.017, 0.292, 0.01], ["H", "8f", 0.0291, 0.4728, 0.8546], ["H", "8f", 0.0616, 0.4055, 0.2723], ["H", "8f", 0.2069, 0.3613, 0.5221], ["H", "8f", 0.2345, 0.1563, 0.5783], ["As", "8f", 0.0849, 0.1839, 0.5851], ["As", "8f", 0.1579, 0.2633, 0.1237], ["O", "8f", 0.0157, 0.3039, 0.5742], ["O", "8f", 0.0724, 0.4797, 0.3369], ["O", "8f", 0.0702, 0.2746, 0.1531], ["O", "8f", 0.0747, 0.0707, 0.7041], ["O", "8f", 0.0856, 0.1088, 0.4373], ["O", "8f", 0.1624, 0.2685, 0.6326], ["O", "8f", 0.1613, 0.2426, 0.9597], ["O", "8f", 0.1987, 0.1273, 0.2025], ["O", "8f", 0.2038, 0.4068, 0.1731], ["O", "8f", 0.241, 0.4116, 0.4718]], "relaxed_in": "r²SCAN", "before_relaxation": {"source": "a measured one from the Crystallography Open Database", "space_group": "C2/c", "cell": {"a": 18.781, "b": 9.82, "c": 10.191, "beta": 97.02}, "sites": [["Ca", "4e", 0, 0.1047, 0.25], ["Ca", "8f", 0.1762, 0.0323, 0.8596], ["Ca", "8f", 0.1789, 0.4191, 0.8145], ["H", "8f", 0.015, 0.27, 0], ["H", "8f", 0.032, 0.47, 0.82], ["H", "8f", 0.064, 0.39, 0.28], ["H", "8f", 0.212, 0.358, 0.52], ["H", "8f", 0.242, 0.142, 0.562], ["As", "8f", 0.0853, 0.1804, 0.5842], ["As", "8f", 0.1593, 0.26, 0.1229], ["O", "8f", 0.0171, 0.2993, 0.5695], ["O", "8f", 0.0708, 0.4793, 0.3395], ["O", "8f", 0.0726, 0.2661, 0.1523], ["O", "8f", 0.075, 0.0687, 0.703], ["O", "8f", 0.0872, 0.106, 0.4365], ["O", "8f", 0.1612, 0.2676, 0.6343], ["O", "8f", 0.1624, 0.2417, 0.9591], ["O", "8f", 0.2017, 0.1253, 0.2009], ["O", "8f", 0.2029, 0.4044, 0.174], ["O", "8f", 0.2383, 0.4115, 0.4725]]}}, "notes_on_the_results": {"notes": ["DFT reaches this structure both by itself and after a learned potential has taken the relaxation's first steps. No distortion of lower symmetry was looked for, except any that an order of spins or orbitals brings, so the crystal may be unstable against one.", "Through its 6 O, Ca1 shares edges with 2 Ca, and corners with 6 As. Through its 6 O, Ca2 shares edges with 2 Ca, and corners with 2 Ca (Ca–O–Ca 109 to 110°) and 5 As. Through its 6 O, Ca3 shares an edge with 1 Ca, and corners with 2 Ca (Ca–O–Ca 109 to 110°) and 4 As. Through its 4 O, As1 shares corners with 5 Ca. Through its 4 O, As2 shares corners with 7 Ca.", "The formation energy is relative to fcc Ca, H₂ molecules, black As (not its usual form) and O₂ molecules.", "The relaxed crystal is itself among the listed phases, one from the Materials Project, and the Materials Project or the COD lists a sample in its space group.", "No moments survive from a start with parallel spins.", "The band gap is indirect, from a point near k = (0.33, 0.27, 0.42) to Γ. The least direct gap lies at Γ. Here k is in the reciprocal axes of the conventional cell."]}, "run_times": {"relaxation_and_ground_state": ["The learned potential PET-MAD, first guess at the structure, which DFT may not use (78 atoms): 42 s on 4 vCPUs (AMD EPYC).", "r²SCAN single point, 3 runs (78 atoms): from 20 s to 24 s (both of those: 15 k-points, spin-polarised) on 16 vCPUs, summing to 66 s.", "r²SCAN relaxation, 2 runs (78 atoms): 17 s (15 k-points, 5 steps) and 20 s (9 k-points, 8 steps) on 16 vCPUs (AMD EPYC).", "r²SCAN single point with band energies, 2 runs (78 atoms, 15 k-points): 21 s (bands at 20 k-points) and 35 s (bands at 43 k-points) on 16 vCPUs (AMD EPYC).", "Together these used 45 vCPU-minutes."]}}